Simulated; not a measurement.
{"formula": "WNi4Pt5", "space_group": "P4/mmm", "property": "magnetic ground state among collinear orders", "method": {"name": "r²SCAN", "program": "dft", "known_error": "On metals of V to Ni other than oxides and halides in our tests, it told rightly whether a magnet has a net moment or is an antiferromagnet in 82 of 96, made strong magnets' net moments 14% too large on average, and gave moments to 13 of 22 that have no magnetic order. Its competing phases and elements may have used any of our builds. Put on one zero, their energies agreed within 0.13 meV per atom in nine of ten, but about one magnetic run in fifty ended in another state."}, "notes": ["The moments are spins alone, and a site's is that within a sphere whose radius is about 0.4 of its atom's shortest bond.", "A label such as Ni1 counts that element's sites, in the structure's order.", "The values with spin–orbit coupling rest on a further run, with no atom moved and the spins started along c. All the others leave it out.", "Plain r²SCAN's moments in the antiferromagnetic metals that we tested were about right where the measured ones are large, but 1 to 2 μB too high where those are about 2 μB or less. Plain r²SCAN also gives moments, small or large, to many metals that have no magnetic order."], "caution": "Some of these results are doubtful; see the notes after them.", "values": {"magnetic_order": "antiferromagnetic", "kind_of_order_is_decided_in_this_method": false, "net_moment_μB_per_formula_unit": 0.0, "site_moments_μB": {"Ni1": [0.9, -0.9], "Ni2": [0.98, -0.98], "Pt1": [0.38, -0.38], "Pt2": [0.12, -0.12], "Pt3": [0.41, -0.41]}, "with_spin_orbit": {"sizes_of_spin_moments_μB": {"Ni": 0.9, "Pt": {"from": 0.12, "to": 0.37}}}, "without_it_on_the_same_k_points": {"sizes_of_spin_moments_μB": {"Ni": 0.94, "Pt": {"from": 0.13, "to": 0.38}}}, "list_of_orders": [{"order": "the ground state's order (spins opposed in none of the Ni1–Ni1 pairs at 2.73 Å, none of the Ni1–Ni2 pairs at 3.51 Å, none of the Ni2–Ni2 pairs at 3.55 Å and all of the Ni1–Ni1 pairs at 7.66 Å)", "energy_meV_per_magnetic_atom": -3.4}, {"order": "parallel spins", "energy_meV_per_magnetic_atom": 0}, {"order": "spins opposed in none of the Ni1–Ni1 pairs at 2.73 Å, all of the Ni1–Ni2 pairs at 3.51 Å, none of the Ni2–Ni2 pairs at 3.55 Å and all of the Ni1–Ni1 pairs at 7.66 Å (0.4 μB on only 1/3 of the Pt)", "energy_meV_per_magnetic_atom": 40}]}, "structure": {"cell": {"a": 2.727, "c": 18.241}, "sites": [["W", "1a", 0, 0, 0], ["Ni", "2g", 0, 0, 0.2101], ["Ni", "2g", 0, 0, 0.4026], ["Pt", "1d", 0.5, 0.5, 0.5], ["Pt", "2h", 0.5, 0.5, 0.1076], ["Pt", "2h", 0.5, 0.5, 0.306]], "relaxed_in": "r²SCAN", "starting_structure": "a calculated one from the Alexandria database"}, "ground_state": {"method": "r²SCAN", "program": "dft", "energy_above_hull_meV_per_atom": 48}, "notes_on_the_results": {"notes": ["By their coarse meshes of k-points, the list's energies can be several meV off.", "The magnetic order is undecided, since the lowest states are too close to rank with confidence. One of them has a net moment of 4.9 μB per formula unit, and the values are for another. Spins are parallel out to 7.57 Å, and opposed in all of the Ni1–Ni1 pairs at 7.66 Å and in none at 7.71 Å.", "This is the lowest state found from 40 collinear starts. The list's distances and energies, per Ni, are from rougher runs with fewer k-points, on the structure relaxed from parallel spins. With the full k-points, and relaxed only where that promised a gain, this state lies 2.5 meV per Ni below parallel spins. Relaxing this order promised next to no gain, so its structure is the one to which the parallel start relaxed. The list leaves out further states, from +40 up."]}}